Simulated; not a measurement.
{"formula": "Rb2K2ZnAs2", "space_group": "R-3m", "property": "relaxed structure and formation energy", "method": {"name": "r²SCAN+rVV10", "program": "dft"}, "notes": ["A learned potential took the relaxation's first steps, and DFT finished it. No distortion of lower symmetry was looked for, except any that an order of spins or orbitals brings, so the crystal may be unstable against one.", "The hull is built from a list of measured and predicted phases of these elements, in the same method. Most of those were relaxed by a learned potential and then loosely by DFT, which in a few left the potential's cell as it was.", "The formation energy is relative to bcc Rb, bcc K, hcp Zn and grey As.", "Our list of phases has no other structure of this formula, so none was compared."], "caution": "Some of these results are doubtful; see the notes after them.", "structure": {"cell": {"a": 5.863, "c": 26.546}, "sites": [["Rb", "6c", 0, 0, 0.381], ["K", "6c", 0, 0, 0.2087], ["Zn", "3a", 0, 0, 0], ["As", "6c", 0, 0, 0.086]], "relaxed_in": "r²SCAN+rVV10", "before_relaxation": {"source": "a calculated one, made by putting other elements into a structure from the Materials Project or the Crystallography Open Database and relaxing it with the learned potential PET-OMat", "space_group": "R-3m", "cell": {"a": 5.972, "c": 26.961}, "sites": [["Rb", "6c", 0, 0, 0.3831], ["K", "6c", 0, 0, 0.2087], ["Zn", "3a", 0, 0, 0], ["As", "6c", 0, 0, 0.0863]]}}, "values": {"formation_energy_eV_per_atom": -0.557, "energy_above_hull_meV_per_atom": 6, "cohesive_energy_eV_per_atom": 2.17, "band_gap_eV": 1.04, "gap_is_direct": false, "least_direct_gap_eV": 1.18, "density_g_per_cm3": 2.93, "volume_Å3_per_atom": 37.63, "magnetic_order": "none", "dimensions_of_bonding": 3, "is_polar": false, "nearest_neighbours_Å": {"Zn–As": 2.28, "K–As": 3.25, "Rb–As": 3.54}, "neighbours": {"Rb": "3 As at 3.54 Å [RbAs₃, with angles of 112°]", "K": "4 As (1 at 3.25 and 3 at 3.54 Å) [KAs₄ tetrahedron]", "Zn": "2 As at 2.28 Å (180° apart)", "As": "1 Zn at 2.28 Å, 4 K (1 at 3.25 and 3 at 3.54 Å) and 3 Rb at 3.54 Å [AsZnK₄Rb₃ cube]"}, "shortest_distances_of_other_pairs_Å": {"Rb–Zn": 3.61, "Rb–K": 3.96}, "lowest_mixture_of_other_formulas": [{"formula": "K4ZnAs2", "space_group": "R-3m", "share_of_atoms": 0.5, "formation_energy_eV_per_atom": -0.571, "structure_is_from": "the Materials Project"}, {"formula": "Rb4ZnAs2", "space_group": "R-3m", "share_of_atoms": 0.5, "formation_energy_eV_per_atom": -0.553, "structure_is_by_analogy": true}], "energy_above_that_mixture_meV_per_atom": 6}, "notes_on_the_results": {"notes": ["No moments survive from a start with parallel spins.", "The band gap is indirect, from the zone-boundary point k = (0, 0.5, 1) to Γ. The least direct gap lies at Γ. Here k is in the reciprocal axes of the conventional cell.", "At its size, the gap in r²SCAN+rVV10 is typically 20 to 40% too narrow, by our tests, and can be under half the real one."], "on_the_method": {"known_error": "On compounds with a large volume per atom in our tests, it missed measured formation enthalpies by 0.06 eV per atom and volumes by 1.7% on average. Its competing phases and elements may have used any of our builds. Put on one zero, their energies agreed within 0.13 meV per atom in nine of ten, but about one magnetic run in fifty ended in another state."}}, "run_times": {"relaxation_and_ground_state": ["The learned potential PET-MAD, first guess at the structure, which DFT may not use (7 atoms): 10 s on 4 vCPUs (Intel Xeon).", "r²SCAN+rVV10 single point (7 atoms, 32 k-points, spin-polarised): 13 s on 4 vCPUs (Intel Xeon).", "r²SCAN+rVV10 relaxation, 2 runs (7 atoms): 9 s (108 k-points, 6 steps) and 10 s (196 k-points, 2 steps) on 16 vCPUs (Intel Xeon).", "r²SCAN+rVV10 single point with band energies, 2 runs (7 atoms, 32 k-points): 15 s (bands at 40 k-points) and 16 s (bands at 19 k-points) on 4 vCPUs (Intel Xeon).", "Together these used 8.7 vCPU-minutes."]}}